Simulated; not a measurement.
{"formula": "K2Sn2S5", "space_group": "C2/c", "property": "Seebeck coefficient against doping and temperature", "of": {"carriers": "holes"}, "method": {"name": "Boltzmann equation at a constant relaxation time, on r²SCAN's bands with spin–orbit coupling and without rVV10", "program": "The DFT code and BoltzTraP2 26.3.1", "known_error": "In our only tests with gaps over 1 eV in r²SCAN, on three oxides and TiCoSb, whose gaps reach 2.2 eV, it fell short of all 14 measured coefficients, typically by a third. Our checks add no k-points between the lines that a note describes, so a value can occasionally be off by several times what they show, above all where many bands cross near an edge, as in a supercell."}, "notes": ["Each mass is that of one parabolic band with as many holes and the same conductivity or Seebeck coefficient.", "The values without an axis are for grains of all orientations side by side. In so low a symmetry the axes are the conductivity's principal ones, which are found anew at each doping and temperature.", "While one sign of carrier conducts, the coefficient depends on how the relaxation time changes with energy, and not on its length. The second set of values has scattering in proportion to the density of states, which in doped crystals missed measurements by more, nearly always falling short, and sometimes had the wrong sign.", "The highest power factor is sought among the dopings of 10¹⁷ to 10²¹ per cm³ that give the coefficient the carriers' own sign, and leave the Fermi level within 0.5 eV of the gap.", "Doping only moves the Fermi level in the static crystal's bands, which is crude at 10²¹ per cm³. Phonon drag and polarons are left out, and whether the crystal can be so doped or so heated isn't calculated.", "The remaining notes are on the crystal's structure and ground state.", "The gap in r²SCAN+rVV10 is typically 20 to 30% too narrow, by our tests."], "values": {"net_doping_per_cm3": [1e+18, 1e+19, 1e+20, 1e+21], "seebeck_coefficient_microvolt_per_K": {"300 K": [593, 395, 206, 70], "600 K": [691, 493, 298, 125], "900 K": [746, 548, 350, 164]}, "seebeck_coefficient_with_scattering_by_density_of_states_microvolt_per_K": {"300 K": [537, 340, 152, 0], "600 K": [623, 425, 229, 52], "900 K": [679, 481, 284, 99]}, "seebeck_coefficient_by_axis_microvolt_per_K": {"best conducting": {"300 K": [593, 395, 206, 65], "600 K": [686, 488, 293, 116], "900 K": [736, 538, 341, 152]}, "second": {"300 K": [597, 399, 209, 72], "600 K": [701, 503, 308, 141], "900 K": [769, 570, 374, 193]}, "third": {"300 K": [588, 390, 202, 107], "600 K": [718, 520, 327, 167], "900 K": [782, 583, 387, 201]}}, "conductivity_over_relaxation_time_1e18_per_ohm_m_s": {"300 K": [0.02, 0.2, 1.9, 14], "600 K": [0.015, 0.15, 1.4, 11], "900 K": [0.011, 0.11, 1.0, 8.6]}, "conductivity_over_relaxation_time_by_axis_1e18_per_ohm_m_s": {"best conducting": {"300 K": [0.047, 0.47, 4.5, 34], "600 K": [0.034, 0.34, 3.3, 25], "900 K": [0.024, 0.24, 2.3, 19]}, "second": {"300 K": [0.0074, 0.074, 0.73, 5.5], "600 K": [0.0058, 0.058, 0.56, 4.5], "900 K": [0.0045, 0.045, 0.44, 3.8]}, "third": {"300 K": [0.005, 0.05, 0.47, 3.5], "600 K": [0.004, 0.04, 0.39, 3.5], "900 K": [0.0033, 0.033, 0.33, 3.1]}}, "undoped_seebeck_coefficient_microvolt_per_K": {"900 K": -670}, "undoped_seebeck_coefficient_with_scattering_by_density_of_states_microvolt_per_K": {"900 K": -926}, "undoped_seebeck_coefficient_by_axis_microvolt_per_K": {"best conducting": {"900 K": -671}, "second": {"900 K": -673}, "third": {"900 K": -658}}, "undoped_conductivity_over_relaxation_time_1e18_per_ohm_m_s": {"900 K": 8.2e-05}, "undoped_conductivity_over_relaxation_time_by_axis_1e18_per_ohm_m_s": {"best conducting": {"900 K": 0.00018}, "second": {"900 K": 3.9e-05}, "third": {"900 K": 2.7e-05}}, "undoped_carriers_of_each_sign_per_cm3": {"900 K": 1700000000000000.0}, "fermi_level_below_the_valence_band_top_eV": {"300 K": [-0.11, -0.05, 0.02, 0.13], "600 K": [-0.29, -0.17, -0.05, 0.1], "900 K": [-0.51, -0.33, -0.15, 0.05]}, "conductivity_mass_in_electron_masses": {"300 K": [1.4, 1.4, 1.5, 2.0], "600 K": [1.9, 1.9, 2.0, 2.6], "900 K": [2.7, 2.7, 2.7, 3.3]}, "seebeck_mass_in_electron_masses": {"300 K": [2.2, 2.2, 2.2, 2.4], "600 K": [2.3, 2.3, 2.3, 2.4], "900 K": [2.4, 2.4, 2.4, 2.3]}, "highest_power_factor_over_relaxation_time_1e10_W_per_m_K2_s": {"300 K": 9.1, "600 K": 19, "900 K": 23}, "doping_at_that_power_factor_per_cm3": {"300 K": 3e+20, "600 K": 5e+20, "900 K": 8e+20}, "seebeck_coefficient_at_that_power_factor_microvolt_per_K": {"300 K": 141, "600 K": 169, "900 K": 181}, "gap_of_these_bands_eV": 1.91}, "structure": {"cell": {"a": 11.04, "b": 7.705, "c": 11.628, "beta": 108.19}, "sites": [["K", "8f", 0.2219, 0.1653, 0.3177], ["Sn", "8f", 0.0934, 0.3419, 0.9416], ["S", "4e", 0, 0.8236, 0.25], ["S", "8f", 0.02, 0.3677, 0.1191], ["S", "8f", 0.1965, 0.0476, 0.0396]], "relaxed_in": "r²SCAN+rVV10", "starting_structure": "a calculated one from the Materials Project"}, "ground_state": {"method": "r²SCAN+rVV10", "program": "dft", "energy_above_hull_meV_per_atom": 0, "magnetic_order": "none"}, "notes_on_the_results": {"notes": ["The bands have a gap of 1.91 eV, against a gap of 1.91 eV without spin–orbit coupling.", "Within 0.3 eV of their top, the valence bands have maxima at the zone-boundary point k = (1, 0, 0) (one valley) and at a point near k = (0.02, 0.42, 0) (2 valleys, 0.17 eV lower). Here k is in the reciprocal axes of the conventional cell. Valleys with a barrier of under 15 meV between them count as one. Where two bands cross, the interpolation can make the crossing look like a valley.", "The sums count the calculated bands' states within 1.2 eV of the band edges, with BoltzTraP2's limit on the Fermi function's argument (fd._FD_XMAX) set to 60. For the second set, our script finds the mean squared velocity at each energy in bins of 0.005 meV, on up to eight randomly shifted k-meshes.", "BoltzTraP2 interpolated the bands from 830 k-points that symmetry leaves distinct, and misses further points near the edges by about 1 meV. The crystal's lattice planes lie up to 11.0 Å apart, so each k-point near a band edge was put on a line of 12 across the zone, at right angles to those planes. As a check, the sums were repeated with lines of half as many, and with a Fourier series that is smoother from one line to the next, each time with other random shifts. That changes the given tables of Seebeck coefficients and conductivities by 3% or less, with a coefficient's size taken as at least 86 μV/K and at most 500.", "The undoped values hang on the gap, and the coefficient above all on the assumption that electrons and holes have the same relaxation time. At 900 K they hold only for a perfect crystal, since a real one's defects can outnumber so few carriers. At 300 and 600 K so few carriers cross the gap that they aren't given."]}, "run_times": {"this_property": ["r²SCAN single point (18 atoms, 24 k-points): 9 s on 4 vCPUs (AMD EPYC).", "r²SCAN single point (18 atoms, 96 k-points): 6 s on 16 vCPUs (AMD EPYC).", "r²SCAN single point with band energies, 2 runs (18 atoms, 24 k-points): 8 s (bands at 18 k-points) and 9 s (bands at 51 k-points) on 16 vCPUs.", "r²SCAN+SOC single point with band energies (18 atoms, 24 k-points, bands at 30 k-points): 2.3 min on 4 vCPUs (Intel Xeon Platinum 8488C).", "r²SCAN+SOC single point with band energies, 2 runs (18 atoms, 24 k-points): 58 s (bands at 132 k-points) and 85 s (bands at 176 k-points) on 16 vCPUs (AMD EPYC).", "r²SCAN+SOC single point with band energies, 3 runs (18 atoms, 24 k-points, bands at 178 k-points): 3.8 to 5.9 min each on 16 vCPUs (Intel Xeon), summing to 15 min.", "BoltzTraP2, band interpolation and Boltzmann transport, 3 runs (18 atoms, 18 bands): from 13 s (830 irreducible k-points) to 14 s (686 irreducible k-points) on 4 vCPUs (Intel Xeon), summing to 41 s.", "BoltzTraP2, band interpolation and search for valleys (18 atoms, 18 bands, 302 irreducible k-points): 3 s on 4 vCPUs (AMD EPYC).", "Together these used 5.0 vCPU-hours."]}}